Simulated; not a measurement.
{"formula": "Ti2RhCu", "space_group": "P4/mmm", "property": "optical response and colour of a metal", "method": {"name": "r²SCAN", "program": "dft", "known_error": "In our tests on 21 metals, its reflectance near 633 nm missed the measured one by 4 percentage points in the median, but by 19 to 28 in copper, TiN and AuAl₂, and in an earlier test by 38 in VN."}, "notes": ["The spectrum is that of independent particles, without local fields or spin–orbit coupling. The free electrons' damping isn't calculated, but taken as 0.1 eV. The transitions between bands are smeared by 0.1 eV, and their lifetimes, which would smooth peaks and dips, are left out.", "A reflectance is a flat surface's at normal incidence, and the colour is that of its mirror reflection in daylight. They and ε are means over polarisations. The film is free-standing and has that mean ε, and the sunlight is AM1.5G. The sphere is far smaller than the wavelength, and a value for a range is a mean over photon energy. The dip is the lowest clear local minimum from 390 to 750 nm, and its place is only rough.", "r²SCAN puts the filled d bands of Cu too high, so any transitions from them begin too low, in a true metal by some tenths of an eV. These are the figures of the magnetic order that is given, and can change much with that order. The plasma energy and colour can be far off if the moments are false.", "The lowest plasmon is taken as the first energy at which ε₁ rises through zero with an ε₂ under 2, or under 5 if that zero is sharp. The strongest peak of energy loss can lie far higher. Over 8 eV ε₁ often grazes zero, so the plasmon can be many eV wide, and another zero could have counted. Its energy hasn't been tested against measurement."], "caution": "The crystal's structure or ground state is in some doubt; see the notes after the results.", "values": {"unscreened_plasma_energy_of_free_electrons_eV": 3.1, "least_unscreened_plasma_energy_over_polarisations_eV": 2.7, "polarisation_of_plasmon_and_onset": "across c", "lowest_plasmon_eV": 13.44, "interband_onset_eV": null, "reflectance_percent": {"450 nm": 43, "550 nm": 44, "633 nm": 53, "650 nm": 55}, "permittivity_at_633_nm": {"ε1": -2.6, "ε2": 15}, "dip_in_reflectance": {"wavelength_nm": 490, "reflectance_percent": 39}, "interband_ε2": {"0.5 eV": 52, "0.75 eV": 49, "1 eV": 61, "1.25 eV": 45, "1.5 eV": 27, "2 eV": 14, "3 eV": 16, "5 eV": 14}, "plasmonic_quality_−ε1/ε2_at_633_nm": 0.17, "colour_CIELAB": {"L*": 73, "a*": 7, "b*": 3, "C*": 7}, "sunlight_absorbed_by_an_opaque_piece_percent": 43, "daylight_through_a_10_nm_film_percent": 33, "width_of_hyperbolic_range_eV": 0.0, "absorption_of_a_small_sphere_in_water_um2_per_um3": {"400 to 700 nm": 15, "700 to 1350 nm": 4.4}, "mean_interband_ε2_from_800_to_2500_nm": 47}, "structure": {"cell": {"a": 2.983, "c": 6.522}, "sites": [["Ti", "2g", 0, 0, 0.2536], ["Rh", "1c", 0.5, 0.5, 0], ["Cu", "1d", 0.5, 0.5, 0.5]], "relaxed_in": "r²SCAN", "starting_structure": "a calculated one from the Alexandria database"}, "ground_state": {"method": "r²SCAN", "program": "dft", "energy_above_hull_meV_per_atom": 65, "magnetic_order": "antiferromagnetic"}, "notes_on_the_results": {"notes": ["The free electrons' plasma energy is 3.10 eV (3.3 across c and 2.7 along c). The plasmon is given for light polarised across c, where the crystal conducts best. That polarisation's ε₁ first rises through zero at 0.63 eV, but with an ε₂ of 57 that is too damped to count as a plasmon. The lowest zero that is sharp, or has little loss, is the plasmon at 13.44 eV. By axis, the lowest plasmons are: none under 8 eV (a zero at 0.63 eV is too damped) across c and 7.96 eV (a zero at 0.36 eV is too damped) along c.", "Up to 8 eV, the mean ε₂ of the transitions between bands has local peaks of 61 at 1.0 eV and 18 at 3.9 eV. For light polarised across c, the ε₂ of the transitions between bands is already over 1 at 0.3 eV, the lowest energy that is looked at, so no onset is given. A clear window, in which it stays under 1 just above the plasmon, is looked for only where the plasmon lies under 5 eV.", "At 633 nm, depending on the polarisation, it reflects 51% across c and 56% along c, a contrast of 4 points by the unrounded values.", "Between 0.5 and 5 eV, a small sphere of it in water absorbs with its most prominent peak at 2.33 eV, where its cross-section for each volume is 17 μm² per μm³ and ε is 1.6 + 10i for the polarisation that absorbs most. By 5 eV that cross-section has risen further, to 38. The sphere's plasmon needs ε₁ near −3.5 and a small ε₂.", "From 3.86 eV to 4.43 eV, ε₁ is negative for one polarisation and positive for another, and that is the widest of several such stretches. But to count as hyperbolic it has to be larger in size than ε₂ in both, and no such range is 0.05 eV wide. Within that stretch it comes nearest at 4.08 eV, where ε is −2.4 + 16i across c and 3.1 + 20i along c.", "The remaining notes are on the crystal's structure and ground state.", "DFT often gives a metal weak moments that the real one lacks, so this one's may not be real."]}, "run_times": {"this_property": ["r²SCAN single point with independent-particle optics (4 atoms, 3,388 k-points, 847-point k-mesh for the optics, 65 bands, k·p interpolation between the k-points, spin-polarised): 2.1 min on 4 vCPUs (Intel Xeon)."]}}